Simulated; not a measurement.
{"series": "H at the asymmetric 52.2° boundary (3 -4 0)/(2 -11 10) (Σ75) of Mo (bcc)", "what_changes": "the coverage", "about": "These values are gathered from the members' own records, and the series may have further members that aren't given here. A pair of members is compared in the methods that have both. The methods disagree on it if two put it in opposite orders, each by more than any stated margin, and it's otherwise too close to tell if one is within that margin. Signs are counted likewise. A percentage is null where the mean size is within the margin. Agreement between methods doesn't show that they're right.", "quantities": [{"quantity": "the added specific resistance at 300 K, in fΩ m²", "methods_and_checks": ["Plane-wave DFT, of one flat boundary in a small repeat, which r²SCAN relaxed from learned potentials' proposals. Clean, it has about 0.94 fΩ m² in r²SCAN. A resistance is from the Landauer transmission, and leaves out the perfect crystals' ballistic one. We found no usable measurement of what a known amount of an impurity adds to a boundary's resistance. On elemental metals' clean boundaries this method missed its lab check, as in earlier studies, since real polycrystals resisted up to several times as much. These energies haven't been compared with measurements."], "members": [{"member": "1.34 per nm²", "r²SCAN": 0.012, "PBEsol": 0.012, "LAK": 0.012}, {"member": "2.69 per nm²", "r²SCAN": 0.025, "PBEsol": 0.025, "LAK": 0.024}, {"member": "5.37 per nm²", "note": "Fewer than two of the independent searches ended on a form that r²SCAN puts within 0.03 J/m² of this one, so a lower one may well exist.", "r²SCAN": 0.071, "PBEsol": 0.062, "LAK": 0.079}], "agreement": {"margin": 0.01, "all methods": {"on_each_member's_sign": {"agree": 3, "disagree": 0}, "on_each_pair's_order": {"agree": 3, "disagree": 0}}, "PBEsol against r²SCAN": {"on_each_member's_sign": {"agree": 3, "disagree": 0}, "on_each_pair's_order": {"agree": 3, "disagree": 0}, "mean_difference": -0.003, "mean_absolute_difference_as_percent_of_the_mean_size": 8.3, "mean_absolute_difference_in_changes_between_members_as_percent_of_their_mean_size": 15.3}, "LAK against r²SCAN": {"on_each_member's_sign": {"agree": 3, "disagree": 0}, "on_each_pair's_order": {"agree": 3, "disagree": 0}, "mean_difference": 0.00233, "mean_absolute_difference_as_percent_of_the_mean_size": 8.3, "mean_absolute_difference_in_changes_between_members_as_percent_of_their_mean_size": 15.3}}}, {"quantity": "the segregation energy from the bulk, in eV for each guest, which favours the boundary if negative", "methods_and_checks": ["Plane-wave DFT, of one flat boundary in a small repeat, which r²SCAN relaxed from learned potentials' proposals. Clean, it has about 0.94 fΩ m² in r²SCAN. A resistance is from the Landauer transmission, and leaves out the perfect crystals' ballistic one. We found no usable measurement of what a known amount of an impurity adds to a boundary's resistance. On elemental metals' clean boundaries this method missed its lab check, as in earlier studies, since real polycrystals resisted up to several times as much. These energies haven't been compared with measurements."], "members": [{"member": "1.34 per nm²", "r²SCAN": -0.91, "PBEsol": -0.96, "RPBE": -0.86}, {"member": "2.69 per nm²", "r²SCAN": -0.88, "PBEsol": -0.91, "RPBE": -0.83}, {"member": "5.37 per nm²", "note": "Fewer than two of the independent searches ended on a form that r²SCAN puts within 0.03 J/m² of this one, so a lower one may well exist.", "r²SCAN": -0.85, "PBEsol": -0.87, "RPBE": -0.8}], "agreement": {"margin": 0.1, "all methods": {"on_each_member's_sign": {"agree": 3, "disagree": 0}, "on_each_pair's_order": {"agree": 0, "disagree": 0, "too_close_to_tell": 3}}, "PBEsol against r²SCAN": {"on_each_member's_sign": {"agree": 3, "disagree": 0}, "on_each_pair's_order": {"agree": 0, "disagree": 0, "too_close_to_tell": 3}, "mean_difference": -0.0333, "mean_absolute_difference_as_percent_of_the_mean_size": 3.8, "mean_absolute_difference_in_changes_between_members_as_percent_of_their_mean_size": null}, "RPBE against r²SCAN": {"on_each_member's_sign": {"agree": 3, "disagree": 0}, "on_each_pair's_order": {"agree": 0, "disagree": 0, "too_close_to_tell": 3}, "mean_difference": 0.05, "mean_absolute_difference_as_percent_of_the_mean_size": 5.7, "mean_absolute_difference_in_changes_between_members_as_percent_of_their_mean_size": null}}}]}